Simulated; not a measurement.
{"formula": "Co2C", "space_group": "Pnnm", "property": "core-level shift in X-ray photoemission", "of": {"line": "C 1s", "reference": "graphite, in space group 194"}, "method": {"name": "r²SCAN without spin–orbit coupling, with a core electron lifted to the Fermi level on one atom in a supercell of 48 atoms, and the valence electrons relaxed (ΔSCF). Our own script subtracts the reference crystal's result", "program": "VASP 6.6.1", "known_error": "Our only tests on magnets were ten lines of Fe, Co, Ni, NiO, Co₃Sn₂S₂, CuBi₂O₄ and VN (to which r²SCAN gives moments), of which divalent Cu's lay 1.5 eV below the measured one, and the others from 0.7 below to 0.4 above, while in ionic oxides without moments most lines were about 1 eV too high."}, "notes": ["A positive shift is a higher binding energy than the reference's. The initial-state part is from the level's depth in the ground state, and the screening part is positive where the hole is screened less well than in the reference. Satellites, vibrations and surfaces are left out.", "The level's depth is from the crystal's own cell, and the screening part from two runs of the supercell with the same settings, with the hole and without. There the hole's atom is a species of its own, and the others may have softer PAW files.", "The reference was calculated at its measured structure.", "The remaining notes are on the crystal's structure and ground state.", "r²SCAN puts the magnetic metals Cr, Fe and Co too low in energy beside many of their compounds, so one that has been made can seem unstable, most of all where that element is among its competing phases.", "r²SCAN can give a metal moments that are too large, or that the real one lacks, and can choose the wrong order."], "values": {"binding_energy_from_the_fermi_level_eV": 283.42, "binding_energy_shift_eV": -0.98, "initial_state_part_eV": 0.21, "screening_part_eV": -1.18, "counted_from": "the Fermi level", "reference_counted_from": "the Fermi level"}, "structure": {"cell": {"a": 4.293, "b": 4.41, "c": 2.855}, "sites": [["Co", "4g", 0.2591, 0.3469, 0], ["C", "2a", 0, 0, 0]], "relaxed_in": "r²SCAN", "starting_structure": "a measured one from the Crystallography Open Database"}, "ground_state": {"method": "r²SCAN", "program": "our DFT code", "energy_above_hull_meV_per_atom": 251, "magnetic_order": "antiferromagnetic"}, "notes_on_the_results": {"notes": ["The spins were started in the crystal's antiferromagnetic order. The reference, graphite, is calculated with no moments allowed, so any shift includes what the moments themselves do."]}, "run_times": {"this_property": ["VASP, r²SCAN ground state with its core levels, 2 runs: 23 s (4 atoms, 7,290 k-points) and 2.0 min (6 atoms, 1,536 k-points, spin-polarised) on 16 vCPUs (AMD EPYC).", "VASP, r²SCAN ΔSCF core-level binding energy from a ground state and a core-hole run, 2 runs: 6.3 min (96 atoms, 48 k-points) and 14 min (48 atoms, 4×4×4 k-mesh, spin-polarised) on 16 vCPUs (AMD EPYC).", "Together these used 6.1 vCPU-hours.", "Its runs, timed or not, include those on its reference."]}}